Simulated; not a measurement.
{"material": "Ag(001) on W-ended W₂B(001) (CuAl₂ structure)", "family": "metal films on borides", "design": {"metal": "Ag(001)", "substrate": "W2B(001):W"}, "interface": "Ag(001) on W-ended W₂B(001) (CuAl₂ structure)", "metal_structure": "fcc", "model": "A clean film on a clean face, at 0 K. It is strained to a common cell with at least six of its atoms to a layer, and never to a smaller one or a multiple of that, even where the two lattices match, so it usually meets the face at many different sites. The work of adhesion is the work to part them, or twice the metal's surface energy if that is less. The contact angle follows from it by the Young–Dupré equation.", "method": "r²SCAN+rVV10 with PAW at 450 eV, in the DFT code. The learned potential PET-MAD searched for the face's reconstruction and the film's placing, and DFT relaxed the lowest that it found, with the ceramic's lower half held and the film's outer layers rigid. There is no dipole correction. Each material's crystal and surface energy, and an insulator's band edges, were calculated once beforehand, and aren't among this design's timed runs.", "check_against_measurements": {"summary": "The work of adhesion was compared with published wetting, mostly read at second hand (Samsonov 1973, Passerone 2006 and 2007, and others). Nearly all is of liquid drops, whose works were divided by 0.78, the median ratio of the liquids' measured tensions to the calculated surface energies. On 18 pairs, changes were 1.21 J/m² off, against 1.36 for predicting none. All 18 were calculated to wet fully, though 13 were measured at over 90°, perhaps on oxidised faces. Each value is then twice the metal's surface energy, whatever the substrate. With one disputed pair, Cu on TiB₂, the method is no better than predicting no change. The height is unchecked. Those pairs are all on TiB₂, ZrB₂ and HfB₂, so the other borides are unchecked, as are films of Sb, Bi and compounds.", "properties": {"work of adhesion": {"bar": "missed, with an error in a change of 1.21 J/m² where at most 0.45 was allowed, and 55% of signs right where 80% were needed", "least_change_taken_as_resolved": "1.3 J/m²"}}}, "warnings": ["This face's ending names its highest atoms, or an ionic crystal's highest cation, which needn't make up its whole outer plane."], "caution": "Some of these results are doubtful; see the notes after them.", "work_of_adhesion_J_per_m2": 2.59, "work_to_part_J_per_m2": 3.14, "work_to_part_before_sides_relax_J_per_m2": 3.41, "work_to_part_by_PET_MAD_J_per_m2": 2.74, "given_back_as_sides_relax_J_per_m2": {"film": 0.16, "ceramic": 0.11}, "contact_angle_degrees": 0, "metal_surface_energy_J_per_m2": 1.29, "ceramic_surface_energy_mean_of_both_faces_J_per_m2": 3.58, "first_layer_above_highest_ceramic_atom_angstrom": 2.26, "first_layer_to_nearest_ceramic_atom": {"Ag–W": {"least_angstrom": 2.73, "mean_angstrom": 2.81, "film_atoms": 15, "film_atoms_near_the_least": 15, "near_means_within_angstrom": 0.35}, "Ag–B": {"least_angstrom": 3.3, "mean_angstrom": 3.75, "film_atoms": 15, "film_atoms_near_the_least": 7, "near_means_within_angstrom": 0.35}}, "in_the_top_angstrom_of_a_cell_of_the_bare_face": "4 W and 1 B", "area_angstrom2": 123.2, "film_principal_strains": [0.061, -0.0675], "angle_as_laid_between_film_shortest_in_plane_bond_and_face_shortest_repeat_degrees": 14.0, "k_mesh": [3, 3, 1], "crystals": ["W₂B is indexed in I4/mcm, with a = 5.551 Å, c = 4.748 Å, as DFT relaxed it. It started from the Crystallography Open Database's entry 1511333, which PET-MAD relaxed first."], "structure_relaxed_by_PET_MAD": {"cell_angstrom": [[-11.102, 0.0, 0.0], [-5.551, -11.102, 0.0], [0.0, 0.0, 27.595]], "elements": ["W", "W", "W", "W", "W", "W", "W", "W", "W", "W", "W", "W", "W", "W", "W", "W", "B", "B", "B", "B", "B", "B", "B", "B", "W", "W", "W", "W", "W", "W", "W", "W", "W", "W", "W", "W", "W", "W", "W", "W", "B", "B", "B", "B", "B", "B", "B", "B", "W", "W", "W", "W", "W", "W", "W", "W", "W", "W", "W", "W", "W", "W", "W", "W", "B", "B", "B", "B", "B", "B", "B", "B", "W", "W", "W", "W", "W", "W", "W", "W", "W", "W", "W", "W", "W", "W", "W", "W", "B", "B", "B", "B", "B", "B", "B", "B", "Ag", "Ag", "Ag", "Ag", "Ag", "Ag", "Ag", "Ag", "Ag", "Ag", "Ag", "Ag", "Ag", "Ag", "Ag", "Ag", "Ag", "Ag", "Ag", "Ag", "Ag", "Ag", "Ag", "Ag", "Ag", "Ag", "Ag", "Ag", "Ag", "Ag", "Ag", "Ag", "Ag", "Ag", "Ag", "Ag", "Ag", "Ag", "Ag", "Ag", "Ag", "Ag", "Ag", "Ag", "Ag", "Ag", "Ag", "Ag", "Ag", "Ag", "Ag", "Ag", "Ag", "Ag", "Ag", "Ag", "Ag", "Ag", "Ag", "Ag"], "positions_angstrom": [[-6.471, -7.251, 13.386], [-12.014, -7.282, 13.366], [-1.042, -1.755, 13.356], [-6.532, -1.868, 13.264], [-10.198, -9.423, 13.366], [-15.743, -9.379, 13.384], [-4.521, -3.714, 13.272], [-10.036, -3.804, 13.356], [-9.305, -6.519, 13.334], [-3.762, -6.479, 13.31], [-3.807, -1.046, 13.303], [-9.428, -0.991, 13.391], [-7.346, -10.118, 13.344], [-12.91, -10.198, 13.296], [-12.809, -4.55, 13.38], [-7.32, -4.5, 13.32], [-8.332, -8.328, 12.333], [-13.881, -8.332, 12.371], [-2.752, -2.786, 12.138], [-8.347, -2.754, 12.158], [-11.078, -5.542, 12.162], [-5.545, -5.518, 12.154], [-5.57, -0.039, 12.132], [-11.133, -0.005, 12.157], [-9.28, -10.142, 11.002], [-14.837, -10.129, 11.013], [-3.697, -4.616, 10.971], [-9.256, -4.611, 10.98], [-7.372, -6.512, 11.01], [-12.921, -6.52, 11.014], [-1.844, -0.937, 10.984], [-7.409, -0.936, 10.977], [-6.526, -9.251, 11.011], [-12.075, -9.255, 11.005], [-12.031, -3.726, 10.999], [-6.496, -3.719, 10.952], [-10.133, -7.401, 11.007], [-4.584, -7.398, 11.01], [-4.613, -1.836, 10.944], [-10.173, -1.822, 10.998], [-11.096, -5.564, 9.808], [-5.543, -5.566, 9.799], [-5.559, 0.012, 9.806], [-0.004, 0.012, 9.809], [-8.326, -8.326, 9.76], [-13.879, -8.326, 9.764], [-2.766, -2.779, 9.792], [-8.335, -2.776, 9.783], [-6.494, -7.384, 8.586], [-12.044, -7.384, 8.586], [-0.943, -1.833, 8.586], [-6.494, -1.833, 8.586], [-10.159, -9.269, 8.586], [-15.71, -9.269, 8.586], [-4.608, -3.718, 8.586], [-10.159, -3.718, 8.586], [-9.269, -6.493, 8.586], [-3.718, -6.493, 8.586], [-3.718, -0.943, 8.586], [-9.269, -0.943, 8.586], [-7.384, -10.159, 8.586], [-12.934, -10.159, 8.586], [-12.934, -4.608, 8.586], [-7.384, -4.608, 8.586], [-8.326, -8.326, 7.439], [-13.877, -8.326, 7.439], [-2.776, -2.775, 7.439], [-8.326, -2.775, 7.439], [-11.101, -5.551, 7.448], [-5.551, -5.551, 7.448], [-5.551, 0.0, 7.448], [-11.101, 0.0, 7.448], [-9.283, -10.14, 6.24], [-14.834, -10.14, 6.24], [-3.732, -4.59, 6.24], [-9.283, -4.59, 6.24], [-7.369, -6.512, 6.24], [-12.92, -6.512, 6.24], [-1.818, -0.962, 6.24], [-7.369, -0.962, 6.24], [-6.512, -9.283, 6.24], [-12.063, -9.283, 6.24], [-12.063, -3.732, 6.24], [-6.512, -3.732, 6.24], [-10.14, -7.369, 6.24], [-4.589, -7.369, 6.24], [-4.589, -1.819, 6.24], [-10.14, -1.819, 6.24], [-11.101, -5.551, 5.51], [-5.551, -5.551, 5.51], [-5.551, -0.0, 5.51], [-11.101, -0.0, 5.51], [-8.326, -8.326, 5.5], [-13.877, -8.326, 5.5], [-2.775, -2.776, 5.5], [-8.326, -2.776, 5.5], [-10.801, -5.564, 15.579], [-8.004, -5.606, 15.784], [-5.289, -5.202, 15.456], [-2.886, -2.902, 15.501], [-11.086, -2.803, 15.803], [-12.301, -8.757, 15.707], [-9.626, -8.148, 15.761], [-6.985, -8.495, 15.844], [-4.329, -7.912, 15.766], [-13.463, -6.019, 15.802], [-8.177, -2.575, 15.57], [-11.433, -11.489, 15.469], [-8.693, -11.006, 15.733], [-5.888, -11.128, 15.63], [-14.32, -10.625, 15.805], [-12.108, -4.55, 17.911], [-9.362, -4.042, 17.862], [-6.598, -3.626, 17.717], [-4.51, -1.764, 17.601], [-1.714, -1.691, 17.862], [-13.809, -8.446, 18.015], [-11.327, -7.28, 17.874], [-8.6, -6.978, 18.075], [-5.878, -6.478, 17.864], [-3.774, -4.545, 17.689], [-15.616, -12.252, 17.914], [-12.892, -11.808, 17.858], [-10.678, -10.078, 17.768], [-7.935, -9.91, 18.088], [-5.257, -9.412, 17.941], [-10.312, -5.849, 20.058], [-7.722, -5.109, 20.058], [-5.131, -4.369, 20.058], [-2.541, -3.628, 20.058], [-11.052, -2.888, 20.058], [-12.162, -9.549, 20.058], [-9.572, -8.809, 20.058], [-6.981, -8.069, 20.058], [-4.391, -7.329, 20.058], [-12.902, -6.589, 20.058], [-8.462, -2.148, 20.058], [-11.422, -12.51, 20.058], [-8.832, -11.77, 20.058], [-6.241, -11.03, 20.058], [-14.752, -10.29, 20.058], [-11.977, -4.739, 22.095], [-9.387, -3.998, 22.095], [-6.796, -3.258, 22.095], [-4.206, -2.518, 22.095], [-1.616, -1.778, 22.095], [-13.827, -8.439, 22.095], [-11.237, -7.699, 22.095], [-8.647, -6.959, 22.095], [-6.056, -6.219, 22.095], [-3.466, -5.479, 22.095], [-15.678, -12.14, 22.095], [-13.087, -11.4, 22.095], [-10.497, -10.66, 22.095], [-7.907, -9.919, 22.095], [-5.316, -9.179, 22.095]]}, "structure_relaxed_by_DFT": {"cell_angstrom": [[-11.102, 0.0, 0.0], [-5.551, -11.102, 0.0], [0.0, 0.0, 27.595]], "elements": ["W", "W", "W", "W", "W", "W", "W", "W", "W", "W", "W", "W", "W", "W", "W", "W", "B", "B", "B", "B", "B", "B", "B", "B", "W", "W", "W", "W", "W", "W", "W", "W", "W", "W", "W", "W", "W", "W", "W", "W", "B", "B", "B", "B", "B", "B", "B", "B", "W", "W", "W", "W", "W", "W", "W", "W", "W", "W", "W", "W", "W", "W", "W", "W", "B", "B", "B", "B", "B", "B", "B", "B", "W", "W", "W", "W", "W", "W", "W", "W", "W", "W", "W", "W", "W", "W", "W", "W", "B", "B", "B", "B", "B", "B", "B", "B", "Ag", "Ag", "Ag", "Ag", "Ag", "Ag", "Ag", "Ag", "Ag", "Ag", "Ag", "Ag", "Ag", "Ag", "Ag", "Ag", "Ag", "Ag", "Ag", "Ag", "Ag", "Ag", "Ag", "Ag", "Ag", "Ag", "Ag", "Ag", "Ag", "Ag", "Ag", "Ag", "Ag", "Ag", "Ag", "Ag", "Ag", "Ag", "Ag", "Ag", "Ag", "Ag", "Ag", "Ag", "Ag", "Ag", "Ag", "Ag", "Ag", "Ag", "Ag", "Ag", "Ag", "Ag", "Ag", "Ag", "Ag", "Ag", "Ag", "Ag"], "positions_angstrom": [[-6.438, -7.245, 13.351], [-11.982, -7.309, 13.338], [-1.05, -1.783, 13.31], [-6.534, -1.9, 13.237], [-10.23, -9.435, 13.342], [-15.771, -9.344, 13.359], [-4.533, -3.672, 13.246], [-10.036, -3.775, 13.312], [-9.287, -6.502, 13.288], [-3.76, -6.439, 13.276], [-3.78, -1.053, 13.278], [-9.39, -0.99, 13.35], [-7.352, -10.127, 13.302], [-12.906, -10.226, 13.26], [-12.828, -4.554, 13.335], [-7.338, -4.489, 13.296], [-8.33, -8.326, 12.308], [-13.88, -8.327, 12.361], [-2.753, -2.787, 12.092], [-8.346, -2.757, 12.108], [-11.08, -5.542, 12.154], [-5.55, -5.506, 12.127], [-5.561, -0.051, 12.099], [-11.123, -0.005, 12.164], [-9.276, -10.141, 10.981], [-14.828, -10.128, 11.002], [-3.705, -4.607, 10.954], [-9.264, -4.613, 10.956], [-7.373, -6.511, 10.984], [-12.93, -6.523, 11.0], [-1.834, -0.935, 10.958], [-7.401, -0.947, 10.954], [-6.524, -9.246, 10.988], [-12.083, -9.253, 10.983], [-12.026, -3.735, 10.974], [-6.49, -3.727, 10.927], [-10.128, -7.407, 10.987], [-4.574, -7.397, 10.989], [-4.614, -1.83, 10.919], [-10.175, -1.813, 10.976], [-11.1, -5.574, 9.804], [-5.542, -5.572, 9.802], [-5.56, 0.02, 9.81], [-0.002, 0.023, 9.801], [-8.325, -8.326, 9.761], [-13.879, -8.326, 9.764], [-2.761, -2.776, 9.796], [-8.338, -2.777, 9.789], [-6.494, -7.384, 8.586], [-12.044, -7.384, 8.586], [-0.943, -1.833, 8.586], [-6.494, -1.833, 8.586], [-10.159, -9.269, 8.586], [-15.71, -9.269, 8.586], [-4.608, -3.718, 8.586], [-10.159, -3.718, 8.586], [-9.269, -6.493, 8.586], [-3.718, -6.493, 8.586], [-3.718, -0.943, 8.586], [-9.269, -0.943, 8.586], [-7.384, -10.159, 8.586], [-12.934, -10.159, 8.586], [-12.934, -4.608, 8.586], [-7.384, -4.608, 8.586], [-8.326, -8.326, 7.439], [-13.877, -8.326, 7.439], [-2.776, -2.775, 7.439], [-8.326, -2.775, 7.439], [-11.101, -5.551, 7.448], [-5.551, -5.551, 7.448], [-5.551, 0.0, 7.448], [-11.101, 0.0, 7.448], [-9.283, -10.14, 6.24], [-14.834, -10.14, 6.24], [-3.732, -4.59, 6.24], [-9.283, -4.59, 6.24], [-7.369, -6.512, 6.24], [-12.92, -6.512, 6.24], [-1.818, -0.962, 6.24], [-7.369, -0.962, 6.24], [-6.512, -9.283, 6.24], [-12.063, -9.283, 6.24], [-12.063, -3.732, 6.24], [-6.512, -3.732, 6.24], [-10.14, -7.369, 6.24], [-4.589, -7.369, 6.24], [-4.589, -1.819, 6.24], [-10.14, -1.819, 6.24], [-11.101, -5.551, 5.51], [-5.551, -5.551, 5.51], [-5.551, -0.0, 5.51], [-11.101, -0.0, 5.51], [-8.326, -8.326, 5.5], [-13.877, -8.326, 5.5], [-2.775, -2.776, 5.5], [-8.326, -2.776, 5.5], [-10.777, -5.536, 15.498], [-7.982, -5.636, 15.74], [-5.299, -5.184, 15.401], [-2.86, -2.901, 15.436], [-11.076, -2.792, 15.759], [-12.305, -8.776, 15.65], [-9.614, -8.122, 15.691], [-6.982, -8.513, 15.78], [-4.315, -7.875, 15.716], [-13.421, -6.046, 15.747], [-8.195, -2.58, 15.492], [-11.416, -11.485, 15.4], [-8.695, -10.984, 15.685], [-5.892, -11.14, 15.539], [-14.344, -10.597, 15.752], [-12.091, -4.532, 17.83], [-9.346, -4.054, 17.787], [-6.584, -3.634, 17.614], [-4.502, -1.767, 17.51], [-1.707, -1.679, 17.789], [-13.795, -8.471, 17.949], [-11.331, -7.268, 17.78], [-8.605, -6.988, 18.008], [-5.886, -6.478, 17.802], [-3.757, -4.562, 17.603], [-15.611, -12.244, 17.838], [-12.886, -11.807, 17.765], [-10.665, -10.066, 17.687], [-7.921, -9.912, 18.018], [-5.248, -9.405, 17.852], [-10.304, -5.848, 19.956], [-7.714, -5.108, 19.956], [-5.124, -4.368, 19.956], [-2.533, -3.628, 19.956], [-11.044, -2.888, 19.956], [-12.154, -9.549, 19.956], [-9.564, -8.809, 19.956], [-6.974, -8.068, 19.956], [-4.383, -7.328, 19.956], [-12.895, -6.588, 19.956], [-8.454, -2.148, 19.956], [-11.414, -12.509, 19.956], [-8.824, -11.769, 19.956], [-6.234, -11.029, 19.956], [-14.745, -10.289, 19.956], [-11.97, -4.738, 21.994], [-9.379, -3.998, 21.994], [-6.789, -3.258, 21.994], [-4.198, -2.518, 21.994], [-1.608, -1.778, 21.994], [-13.82, -8.438, 21.994], [-11.229, -7.698, 21.994], [-8.639, -6.958, 21.994], [-6.049, -6.218, 21.994], [-3.458, -5.478, 21.994], [-15.67, -12.139, 21.994], [-13.08, -11.399, 21.994], [-10.489, -10.659, 21.994], [-7.899, -9.919, 21.994], [-5.309, -9.179, 21.994]]}, "work_of_adhesion_is_capped": "The calculated work to part is larger than the metal's own work of cohesion, so the work of adhesion is the latter. The work to part is the interface's, and a margin of under about 0.1 J/m² doesn't settle which would break first.", "notes_on_the_results": {"warnings": ["The first layer's atoms have moved sideways against one another by 0.6 Å in rms, so that layer has turned or rearranged under the rest of the film, and the results are for that structure. In PET-MAD this placing takes 2.74 J/m² to part, against a median of 2.73 for all 16."]}, "run_times": ["search of a film's placings with PET-MAD (156 atoms): 174 s on 16 vCPUs (AMD EPYC).", "r²SCAN+rVV10 relaxation of a slab, 5 runs (60 to 156 atoms): 47 to 1,721 s each on 16 vCPUs (AMD EPYC, Intel Xeon)."]}